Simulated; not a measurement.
{"formula": "Cs2H2F", "space_group": "C2/m", "property": "spin–orbit splittings at the band edges", "method": {"name": "r²SCAN with spin–orbit coupling", "program": "dft", "known_error": "In our tests on 11 semiconductors with no atom heavier than tellurium, r²SCAN's split-off energies were typically 5% under the measured ones (in Carrier and Wei, arXiv:cond-mat/0403409), while its gaps are usually too narrow, and its spin splittings have had only one test against measurement (Sakano et al., arXiv:1205.3005)."}, "notes": ["The bands, and so the gap, were made self-consistent with spin–orbit coupling, with no atom moved.", "The crystal has an inversion, which with time reversal keeps every level twofold, so no band's spins are split.", "Coordinates of k are in the reciprocal axes of the conventional cell.", "The remaining notes are on the crystal's structure and ground state.", "The gap in r²SCAN+rVV10 is typically 20 to 30% too narrow, by our tests."], "structure": {"cell": {"a": 15.567, "b": 4.276, "c": 9.62, "beta": 126.68}, "sites": [["Cs", "4i", 0.0912, 0, 0.4209], ["Cs", "4i", 0.2036, 0, 0.1234], ["H", "4i", 0.3349, 0, 0.6922], ["H", "4i", 0.4765, 0, 0.9512], ["F", "4i", 0.1403, 0, 0.7693]], "relaxed_in": "r²SCAN+rVV10", "starting_structure": "a calculated one from the Alexandria database"}, "values": {"r²SCAN_gap_without_the_coupling_eV": 2.69, "r²SCAN_gap_with_the_coupling_eV": 2.69, "valence_top_at": "near k = (0, 0.2, 0.5)", "conduction_bottom_at": "zone-boundary point k = (1, 0, −0.5)", "valence_spin_splitting_meV": 0, "valence_spin_splitting_coefficient_α_eV_Å": 0, "conduction_spin_splitting_meV": 0, "conduction_spin_splitting_coefficient_α_eV_Å": 0}, "ground_state": {"method": "r²SCAN+rVV10", "program": "dft", "energy_above_hull_meV_per_atom": 64, "magnetic_order": "none"}, "notes_on_the_results": {"notes": ["Without the coupling, neither edge is a threefold level that lies clear of the other bands, so no split-off energy is given."]}, "run_times": {"this_property": ["r²SCAN single point, 2 runs (10 atoms): 6 s (40 k-points) and 20 s (160 k-points) on 4 vCPUs (Intel Xeon).", "r²SCAN single point with band energies (10 atoms, 40 k-points, bands at 101 k-points): 7 s on 16 vCPUs (Intel Xeon).", "r²SCAN single point with band energies, 2 runs (10 atoms, 40 k-points): 12 s (bands at 17 k-points) and 17 s (bands at 33 k-points) on 4 vCPUs (Intel Xeon).", "r²SCAN+SOC single point with band energies (10 atoms, 40 k-points, with a search for the band edges over many further k-points): 12 s on 16 vCPUs (Intel Xeon).", "Together these used 8.7 vCPU-minutes."]}}